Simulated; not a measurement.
{"fragment": "CH2C(O)CHCCH", "formula": "C5H4O", "face": "IrAl(110)", "about": "Part of a network of reactions for the thermal atomic layer deposition of IrAl on itself. The slab was cut from the crystal at rev-vdW-DF2's lattice (a = 3.006 Å), and is 6.5 Å thick, with its lowest 50% of atoms held and Al and Ir outermost. In rev-vdW-DF2 it had the lowest surface energy, by only 1 to 3%, of 8 endings of 5 low-index faces that aren't polar, each in its smallest cell, at chemical potentials midway between those of the film's equilibria with its two neighbouring solids. In rev-vdW-DF2's tests of this slab with Cl, CO and an adatom, a finer k-mesh than the energies' moved an energy of adsorption by up to 0.04 eV (2.2%), a wider cell (where the site was the same) by 0.02 eV (1.0%), and more held layers by 0.08 eV (4.1%), where the percentages are of those energies' mean size.", "method": "Plane-wave PAW DFT. rev-vdW-DF2 made the structures and vibrations, from starts that learned potentials proposed, and r²SCAN+rVV10, optB88-vdW and RPBE are single points on those structures. optB88-vdW is close kin to rev-vdW-DF2, so their agreement shows little, and RPBE has no dispersion, so it binds large fragments too weakly. A star marks what is adsorbed. Each fragment is alone in its cell on a clean face, where a film that grows is crowded and rough. Energies are electronic, with no zero-point energy unless they say so. The slab is Al32Ir32, with its lowest 32 atoms held, in a cell of 1.02 nm² by 22.5 Å, with a dipole correction. Its k-mesh is 2×2 shifted for structures and 3×3 for energies, which are extrapolated from a Gaussian smearing of 0.2 eV. Each energy had a search for lower electronic states. rev-vdW-DF2's also tested for a magnet, and the other methods have spin only where it found one. Free molecules and solids were relaxed in rev-vdW-DF2 too, in cells and meshes of their own, and each method has one cutoff for them and the slab. Atoms count as bonded within 1.22 times the sum of their covalent radii plus 0.1 Å, and hollows of different stacking aren't told apart. Wavenumbers are with the slab held still, so by the reduced mass the stretch of a bond to one of its atoms is too low, by up to about half where that atom is much the lighter.", "search": "The learned potential PET-MAD relaxed 112 starts, which were made by docking it at random sites. It then tried 96 changes to the lowest. Another learned potential relaxed 144 more starts. DFT relaxed 3 of the proposed structures.", "known_errors": ["Against 9 binding energies of H, O and small molecules on Ru, Rh and Ir, derived from measurements, the mean absolute error was 0.33 eV (29% of the mean size) in rev-vdW-DF2, 0.49 (43%) in r²SCAN+rVV10, 0.33 (29%) in optB88-vdW and 0.29 (25%) in RPBE. In rev-vdW-DF2, all of them were too strong. RPBE's error is mostly that of NH₃ and two alkanes, which it binds too weakly or not at all. In rev-vdW-DF2, 7 differences between them of over 0.2 eV (0.61 on average) were 25% off, and 100% had the right sign. So rev-vdW-DF2 missed our pass mark (0.2 eV and 25%, with differences under 50% off and 85% right in sign). Trends between faces are barely tested. No measured case had a halogen, a precursor or a large ligand, or was on Mo or a compound.", "A random 75 early fragments were searched again, about three times as hard and from another seed. In rev-vdW-DF2 that found a state over 0.1 eV lower (3% of a mean formation energy) in 6 of them, by at most 0.8 eV. The larger ones among them had had about 50 to 65 starts on PET-MAD, where later ones have 112."], "formation_energy_eV": {"reaction": "5 CH4(g) + H2O(g) → CH2C(O)CHCCH* + 9 H2(g)", "rev-vdW-DF2": 5.07, "r²SCAN+rVV10": 5.55, "optB88-vdW": 5.11, "RPBE": 7.06, "range": "1.99 eV, 35% of their mean size (0.48 eV without RPBE)", "signs": "agree"}, "in_rev-vdW-DF2": {"bonded": "C to 2 Al and 1 Ir (×2); C to 1 Ir (×2); C to 1 Al; O to 1 Al", "bonds_to_the_slab_Å": {"C1–Ir(s)": [2.12], "C1–Al(s)": [2.28, 2.42], "C3–Ir(s)": [2.08], "C3–Al(s)": [2.24, 2.38], "C4–Ir(s)": [2.17], "C6–Al(s)": [2.46], "C7–Ir(s)": [2.25], "O10–Al(s)": [1.85]}, "own_bonds_Å": {"C1–C3": 1.38, "C3–C4": 1.44, "C4–C6": 1.48, "C6–C7": 1.43, "C6–O10": 1.32}, "bader_charge_e": -1.61, "bader_charges_e": {"C1": -0.41, "C3": -0.58, "C4": -0.07, "C6": 0.66, "C7": -0.12, "O10": -1.31}, "work_function_eV": {"clean": 5.22, "with_it": 4.66}, "d_band_centre_of_the_bonded_atoms_when_clean_eV": -1.69, "largest_move_of_a_slab_atom_Å": 0.41, "poses_and_their_eV_above_it_on_the_structures_mesh": [["C to 2 Al and 1 Ir (×2); C to 1 Ir (×2); C to 1 Al; O to 1 Al", 0.0], ["C to 1 Al and 2 Ir; C to 1 Al and 1 Ir (×2); C to 1 Al; C to 1 Ir; O to 1 Al", 0.34]], "structure_Å": "C1 0.00 0.00 1.42; H2 -0.28 0.37 2.41; C3 1.14 -0.77 1.33; C4 2.27 -1.39 1.96; H5 2.15 -2.29 2.58; C6 3.59 -0.72 2.08; C7 3.74 0.71 2.10; H8 2.86 1.28 2.42; H9 4.68 1.06 2.53; O10 4.64 -1.51 2.17; Al(s) 1.39 0.87 -0.17; Al(s) -0.44 -1.84 -0.09; Ir(s) -1.22 0.70 -0.17; Ir(s) 2.20 -1.72 -0.19; Al(s) 4.96 -1.86 0.37; Ir(s) 3.97 0.73 -0.14"}, "run_times": ["a search for a fragment's poses with the learned potential PET-MAD (74 atoms): 503 s on 16 vCPUs (Intel Xeon).", "relaxations with a learned potential, and not DFT (74 atoms): 18 s on one shared H100.", "rev-vdW-DF2 relaxation of a slab, 4 runs (64 to 74 atoms): 18 to 196 s each on 16 vCPUs (AMD EPYC, Intel Xeon).", "rev-vdW-DF2 single point on a slab, with a search for lower electronic states, 3 runs (64 to 74 atoms): 18 to 738 s each on 16 vCPUs (AMD EPYC, Intel Xeon).", "r²SCAN+rVV10 single point on a slab, with a search for lower electronic states, 2 runs (64 to 74 atoms): 67 to 289 s each on 16 vCPUs (AMD EPYC, Intel Xeon).", "optB88-vdW single point on a slab, with a search for lower electronic states, 2 runs (64 to 74 atoms): 24 to 60 s each on 16 vCPUs (AMD EPYC, Intel Xeon).", "RPBE single point on a slab, with a search for lower electronic states, 2 runs (64 to 74 atoms): 18 to 25 s each on 16 vCPUs (AMD EPYC).", "rev-vdW-DF2 force constants of an adsorbate by finite differences in the DFT code, 2 runs (74 atoms): 335 to 343 s each on 16 vCPUs (AMD EPYC)."]}